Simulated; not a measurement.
{"formula": "Au3GeSb2", "space_group": "I4/mmm", "property": "orbital make-up of the electronic states", "method": {"name": "r²SCAN, with Löwdin's projections of the states", "program": "our DFT code", "known_error": "In our tests on 61 crystals, our DFT code and VASP agreed within 0.05 eV on a centre and 1 point on a share nine times in ten, but another choice of orbitals often changes a share by 10 to 60% of itself, and typically moves a centre by 0.1 eV, or by 0.3 for an early metal's d and 0.7 for a metal's p."}, "notes": ["Our DFT code projects the states on free atoms' orbitals, made orthogonal by Löwdin's method, and our own script averages over energy, so counts and shares are approximate.", "A shell's centre is the mean energy of the middle 80% of its filled states, over all its element's atoms, and its marks are the means around their 10% and 90% points. Its count includes its share of the bonds, so a formally empty shell has one too.", "Energies are from the Fermi level, and states are counted down to −12 eV, or −17 for Ge 4s, Ge 4p, Sb 5s and Sb 5p. A shell may have gaps between its marks, so its centre is a mean and needn't be a level. Weight in a distant band can pull a mark far out, and the centre too.", "Densities of states are of both spins, and are converged to about 5%, except beside narrow peaks and in dips. Those at the Fermi level are averaged over about 0.1 eV, so beside a steep edge they take in its tail.", "The rest of the states lies in shells that aren't named, such as most elements' outer s, or in no orbital, as between the atoms. Most metals' empty p shells aren't projected on, so their neighbours' counts and shares take in part of that weight.", "These states are calculated without spin–orbit coupling, which would split Au 5d and Sb 5p."], "values": {"filled_shells": {"Au 5d": {"electrons_per_atom": 9.6, "centre_eV": -4.81, "lower_mark_eV": -6.0, "upper_mark_eV": -3.4}, "Ge 4s": {"electrons_per_atom": 1.8, "centre_eV": -7.95, "lower_mark_eV": -9.8, "upper_mark_eV": -2.1}, "Ge 4p": {"electrons_per_atom": 2.5, "centre_eV": -3.36, "lower_mark_eV": -6.4, "upper_mark_eV": -0.5}, "Sb 5s": {"electrons_per_atom": 1.8, "centre_eV": -9.33, "lower_mark_eV": -11.2, "upper_mark_eV": -2.6}, "Sb 5p": {"electrons_per_atom": 3.4, "centre_eV": -3.5, "lower_mark_eV": -6.5, "upper_mark_eV": -0.5}}, "states_at_the_fermi_level_per_eV_per_atom": 0.44, "mean_states_per_eV_per_atom_in_ranges_from_the_fermi_level": {"−1.5 to 0 eV": 0.46, "−0.3 to 0 eV": 0.45, "0 to 0.3 eV": 0.4, "0 to 1.5 eV": 0.43}, "shares_at_the_fermi_level_percent": {"Sb 5p": 51, "Ge 4p": 20, "Au 5d": 13, "Sb 5s": 3, "Ge 4s": 2, "the rest": 11}, "states_at_the_fermi_level_per_eV_per_atom_of_its_element": {"Au 5d": 0.12, "Ge 4s": 0.05, "Ge 4p": 0.53, "Sb 5s": 0.036, "Sb 5p": 0.67}}, "structure": {"cell": {"a": 3.962, "c": 16.971}, "sites": [["Au", "2a", 0, 0, 0], ["Au", "4e", 0, 0, 0.3352], ["Ge", "2b", 0, 0, 0.5], ["Sb", "4e", 0, 0, 0.1604]], "relaxed_in": "r²SCAN", "starting_structure": "a calculated one from the Alexandria database"}, "ground_state": {"method": "r²SCAN", "program": "our DFT code", "energy_above_hull_meV_per_atom": 92, "magnetic_order": "none"}, "notes_on_the_results": {"notes": ["Within 1.5 eV of the Fermi level the density of states, per eV and atom and averaged over about 0.1 eV, is highest (0.49) at +1.35 eV. Within 1.5 eV of the Fermi level it is lowest (0.35) at +0.35 eV.", "The remaining notes are on the crystal's structure and ground state.", "The crystal's relaxation began in space group C2/m with 6 atoms in the primitive cell, and ended within 0.03 Å of the higher symmetry of space group I4/mmm."]}, "run_times": {"this_property": ["Our DFT code, r²SCAN single point with density of states (6 atoms, 9×9×9 k-mesh, 17×17×17 k-mesh for the density of states): 52 s on 16 vCPUs (AMD EPYC)."]}}